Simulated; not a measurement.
{"formula": "Ba4Zr3TiO12", "space_group": "I4mm", "property": "Seebeck coefficient against doping and temperature", "of": {"carriers": "electrons"}, "method": {"name": "Boltzmann equation at a constant relaxation time, on HSE06's bands with spin–orbit coupling, as our own script fitted them to its levels and r²SCAN's", "program": "The DFT code and BoltzTraP2 26.3.1"}, "notes": ["BoltzTraP2 interpolated the bands from 108 k-points that symmetry leaves distinct, and misses further points near the edges by about 1 meV.", "Each mass is that of one parabolic band with as many electrons and the same conductivity or Seebeck coefficient.", "The values without an axis are for grains of all orientations side by side.", "While one sign of carrier conducts, the coefficient depends on how the relaxation time changes with energy, and not on its length. The second set of values has scattering in proportion to the density of states, which in doped crystals missed measurements by more, nearly always falling short, and sometimes had the wrong sign.", "Doping only moves the Fermi level in the static crystal's bands, which is crude at 10²¹ per cm³. Phonon drag and polarons are left out, and whether the crystal can be so doped or so heated isn't calculated.", "The remaining notes are on the crystal's structure and ground state.", "In a wide-gap oxide of Ti, V, Nb, Ta, Mo or W, the gap in r²SCAN is typically 0 to 15% below the measured edge of absorption, by our tests."], "caution": "Some of these results are doubtful; see the notes after them.", "structure": {"cell": {"a": 8.302, "c": 8.323}, "sites": [["Ba", "8c", 0.2495, 0.2495, 0], ["Zr", "2a", 0, 0, 0.2465], ["Zr", "4b", 0, 0.5, 0.2521], ["Ti", "2a", 0, 0, 0.7446], ["O", "2a", 0, 0, -0.0012], ["O", "2a", 0, 0, 0.5141], ["O", "4b", 0, 0.5, 0.0032], ["O", "8d", 0.2421, 0, 0.7533], ["O", "8d", 0.25, 0, 0.2558]], "relaxed_in": "r²SCAN", "starting_structure": "an ordered model of a disordered alloy, made by putting other elements into a structure from the Materials Project or the Crystallography Open Database and relaxing it with the learned potential PET-OMat"}, "values": {"net_doping_per_cm3": [1e+18, 1e+19, 1e+20, 1e+21], "seebeck_coefficient_microvolt_per_K": {"300 K": [-537, -344, -179, -63], "600 K": [-663, -466, -276, -115], "900 K": [-724, -526, -330, -150]}, "seebeck_coefficient_with_scattering_by_density_of_states_microvolt_per_K": {"300 K": [-429, -238, -99, -28], "600 K": [-564, -368, -189, -61], "900 K": [-637, -439, -249, -92]}, "seebeck_coefficient_by_axis_microvolt_per_K": {"a": {"300 K": [-524, -331, -170, -62], "600 K": [-654, -457, -268, -113], "900 K": [-718, -520, -325, -148]}, "c": {"300 K": [-593, -397, -210, -66], "600 K": [-690, -492, -295, -120], "900 K": [-738, -540, -343, -156]}}, "conductivity_over_relaxation_time_1e18_per_ohm_m_s": {"300 K": [0.038, 0.37, 3.6, 34], "600 K": [0.035, 0.35, 3.5, 33], "900 K": [0.033, 0.33, 3.3, 30]}, "conductivity_over_relaxation_time_by_axis_1e18_per_ohm_m_s": {"a": {"300 K": [0.046, 0.45, 4.1, 36], "600 K": [0.039, 0.39, 3.8, 34], "900 K": [0.036, 0.35, 3.5, 32]}, "c": {"300 K": [0.021, 0.21, 2.5, 31], "600 K": [0.027, 0.27, 2.8, 30], "900 K": [0.028, 0.28, 2.8, 28]}}, "fermi_level_above_the_conduction_band_bottom_eV": {"300 K": [-0.08, -0.02, 0.05, 0.21], "600 K": [-0.25, -0.12, 0.0, 0.19], "900 K": [-0.43, -0.25, -0.07, 0.16]}, "conductivity_mass_in_electron_masses": {"300 K": [0.75, 0.76, 0.78, 0.82], "600 K": [0.8, 0.8, 0.81, 0.86], "900 K": [0.86, 0.86, 0.86, 0.93]}, "seebeck_mass_in_electron_masses": {"300 K": [1.4, 1.4, 1.7, 2.2], "600 K": [1.9, 1.9, 1.9, 2.1], "900 K": [2.0, 2.0, 2.0, 2.0]}, "highest_power_factor_over_relaxation_time_1e10_W_per_m_K2_s": {"300 K": 15, "600 K": 44, "900 K": 69}, "doping_at_that_power_factor_per_cm3": {"300 K": 4e+20, "600 K": 8e+20, "900 K": 9e+20}, "seebeck_coefficient_at_that_power_factor_microvolt_per_K": {"300 K": -99, "600 K": -129, "900 K": -156}, "with_a_coefficient_of_at_least_100_microvolt_per_K": {"highest_power_factor_over_relaxation_time_1e10_W_per_m_K2_s": {"300 K": 15}, "doping_at_that_power_factor_per_cm3": {"300 K": 4e+20}, "seebeck_coefficient_at_that_power_factor_microvolt_per_K": {"300 K": -103}}, "gap_of_these_bands_eV": 4.14}, "ground_state": {"method": "r²SCAN", "program": "dft", "energy_above_hull_meV_per_atom": 10, "magnetic_order": "none"}, "notes_on_the_results": {"notes": ["The bands are r²SCAN's, corrected by a fit to HSE06's own levels at 35 k-points. Near the edges the fit misses a point that is left out of it by about 2 meV, on average.", "The bands have a gap of 4.14 eV, against a gap of 3.09 eV in r²SCAN with spin–orbit coupling.", "Within 0.3 eV of their bottom, the conduction bands have minima at Γ (one valley), at Γ (one valley, 0.04 eV higher) and at Γ (one valley, 0.08 eV higher).", "The highest power factor is sought among the dopings of 10¹⁷ to 10²¹ per cm³ that give the coefficient the carriers' own sign, and leave the Fermi level within 0.5 eV of the gap. At 300 K its coefficient is under 100 μV/K in size, so the carriers' own conduction of heat would leave a poor thermoelectric."], "on_the_method": {"known_error": "In our only tests with gaps over 1 eV in r²SCAN, on three oxides and TiCoSb, whose gaps reach 2.2 eV, it fell short of all 14 measured coefficients, typically by a third."}}, "run_times": {"this_property": ["r²SCAN+SOC single point with band energies, 5 runs (20 atoms, 32 k-points): from 23 s (bands at 5 k-points) to 76 s (bands at 84 k-points) on 16 vCPUs (AMD EPYC), summing to 3.2 min.", "Gaussian-process model of a hybrid's correction to the bands, 3 runs: 1 to 2 s each on 4 vCPUs (AMD EPYC), summing to 4 s.", "HSE06+SOC single point with band energies, 3 runs (20 atoms, 16 k-points, light settings): from 2.7 min (bands at 9 k-points) to 3.7 min (bands at 12 k-points) on 32 vCPUs (AMD EPYC), summing to 9.4 min.", "BoltzTraP2, band interpolation and Boltzmann transport (20 atoms, 32 bands, 108 irreducible k-points): 13 s on 4 vCPUs (AMD EPYC).", "BoltzTraP2, band interpolation and search for valleys (20 atoms, 32 bands, 108 irreducible k-points): 3 s on 4 vCPUs (AMD EPYC).", "Together these used 5.9 vCPU-hours."]}}